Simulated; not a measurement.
{"formula": "Lu3BC3", "space_group": "Cmcm", "property": "Seebeck coefficient against doping and temperature", "of": {"carriers": "electrons"}, "method": {"name": "Boltzmann equation at a constant relaxation time, on HSE06's bands with spin–orbit coupling, as our own script fitted them to its levels and r²SCAN's", "program": "The DFT code and BoltzTraP2 26.3.1", "known_error": "In our tests on five undoped semimetals at 300 K, it had the wrong sign in two, and missed the measured coefficients by 8 to 79 μV/K, while it gave another, Fe₂VAl, a false gap of about 1 eV. In later tests with the DFT code on ScAs and WSi₂, whose bands overlap by over 1 eV, it had the right signs, and missed their small coefficients by up to 7 μV/K. Our only test on a doped crystal whose bands overlap by over 0.1 eV in r²SCAN was Cu₃SbSe₄, which is really a semiconductor, and there it missed measured coefficients by up to 370 μV/K."}, "notes": ["Each mass is that of one parabolic band with as many electrons and the same conductivity or Seebeck coefficient. Those are of the electrons alone, and count the undoped crystal's own among them.", "The values without an axis are for grains of all orientations side by side.", "While one sign of carrier conducts, the coefficient depends on how the relaxation time changes with energy, and not on its length. The second set of values has scattering in proportion to the density of states, which in doped crystals missed measurements by more, nearly always falling short, and sometimes had the wrong sign. Among undoped semimetals it had the measured sign in CoSi, NbP, NbAs, TaAs and ScAs, but on r²SCAN's bands not in Fe₂VAl.", "Doping only moves the Fermi level in the static crystal's bands, which is crude at 10²¹ per cm³. Phonon drag and polarons are left out, and whether the crystal can be so doped or so heated isn't calculated."], "caution": "Some of these results are doubtful; see the notes after them.", "values": {"net_doping_per_cm3": [1e+18, 1e+19, 1e+20, 1e+21], "seebeck_coefficient_microvolt_per_K": {"300 K": [9, 9, 9, -17], "600 K": [7, 6, 4, -23], "900 K": [2, 2, -1, -30]}, "seebeck_coefficient_with_scattering_by_density_of_states_microvolt_per_K": {"300 K": [28, 28, 27, -18], "600 K": [30, 30, 28, -13], "900 K": [28, 27, 26, -1]}, "seebeck_coefficient_by_axis_microvolt_per_K": {"a": {"300 K": [32, 33, 35, -6], "600 K": [43, 43, 44, 11], "900 K": [47, 47, 48, 18]}, "b": {"300 K": [29, 30, 30, -4], "600 K": [40, 40, 40, -2], "900 K": [43, 43, 42, -1]}, "c": {"300 K": [-37, -37, -36, -25], "600 K": [-71, -70, -68, -44], "900 K": [-96, -95, -92, -63]}}, "conductivity_over_relaxation_time_1e18_per_ohm_m_s": {"300 K": [59, 59, 58, 67], "600 K": [61, 61, 60, 68], "900 K": [64, 64, 64, 71]}, "conductivity_over_relaxation_time_by_axis_1e18_per_ohm_m_s": {"a": {"300 K": [65, 64, 59, 42], "600 K": [66, 66, 62, 44], "900 K": [69, 68, 66, 49]}, "b": {"300 K": [57, 57, 53, 42], "600 K": [60, 60, 57, 44], "900 K": [63, 63, 61, 49]}, "c": {"300 K": [56, 56, 61, 120], "600 K": [57, 58, 62, 120], "900 K": [59, 60, 64, 110]}}, "undoped_seebeck_coefficient_microvolt_per_K": {"300 K": 9, "600 K": 7, "900 K": 2}, "undoped_seebeck_coefficient_with_scattering_by_density_of_states_microvolt_per_K": {"300 K": 28, "600 K": 30, "900 K": 28}, "undoped_seebeck_coefficient_by_axis_microvolt_per_K": {"a": {"300 K": 32, "600 K": 43, "900 K": 47}, "b": {"300 K": 29, "600 K": 40, "900 K": 43}, "c": {"300 K": -37, "600 K": -71, "900 K": -96}}, "undoped_conductivity_over_relaxation_time_1e18_per_ohm_m_s": {"300 K": 59, "600 K": 61, "900 K": 64}, "undoped_conductivity_over_relaxation_time_by_axis_1e18_per_ohm_m_s": {"a": {"300 K": 65, "600 K": 66, "900 K": 69}, "b": {"300 K": 57, "600 K": 60, "900 K": 63}, "c": {"300 K": 56, "600 K": 57, "900 K": 59}}, "undoped_carriers_of_each_sign_per_cm3": {"300 K": 4.5e+20, "600 K": 4.6e+20, "900 K": 5e+20}, "fermi_level_above_the_conduction_band_bottom_eV": {"300 K": [0.35, 0.35, 0.36, 0.52], "600 K": [0.34, 0.34, 0.36, 0.52], "900 K": [0.33, 0.33, 0.35, 0.51]}, "conductivity_mass_in_electron_masses": {"300 K": [0.47, 0.47, 0.48, 0.52], "600 K": [0.48, 0.48, 0.48, 0.54], "900 K": [0.5, 0.5, 0.5, 0.57]}, "seebeck_mass_in_electron_masses": {"300 K": [0.81, 0.81, 0.83, 0.9], "600 K": [0.8, 0.8, 0.82, 0.86], "900 K": [0.81, 0.81, 0.82, 0.89]}, "highest_power_factor_over_relaxation_time_1e10_W_per_m_K2_s": {"300 K": 2.0, "600 K": 3.8, "900 K": 6.4}, "doping_at_that_power_factor_per_cm3": {"300 K": 1e+21, "600 K": 1e+21, "900 K": 1e+21}, "seebeck_coefficient_at_that_power_factor_microvolt_per_K": {"300 K": -17, "600 K": -23, "900 K": -30}, "overlap_of_these_bands_eV": 0.63}, "structure": {"cell": {"a": 4.957, "b": 4.982, "c": 15.668}, "sites": [["Lu", "4c", 0, 0.0791, 0.25], ["Lu", "8f", 0, 0.4257, 0.6046], ["B", "4a", 0, 0, 0], ["C", "4c", 0, 0.5852, 0.25], ["C", "8f", 0, 0.0838, 0.0888]], "relaxed_in": "r²SCAN", "starting_structure": "a calculated one from the Materials Project"}, "ground_state": {"method": "r²SCAN", "program": "dft", "energy_above_hull_meV_per_atom": 0, "magnetic_order": "none"}, "notes_on_the_results": {"notes": ["The bands are r²SCAN's, corrected by a fit to HSE06's own levels at 67 k-points. Near the edges the fit misses a point that is left out of it by about 25 meV, on average.", "The bands have an overlap of 0.63 eV, against an overlap of 0.74 eV in r²SCAN with spin–orbit coupling. A narrow gap or an overlap can change much with the method, and these results with it.", "Within 0.3 eV of their bottom, the conduction bands have minima at the zone-boundary point k = (0, 1, 0) (one valley) and at the zone-boundary point k = (0, 1, 0) (one valley, 0.22 eV higher). Here k is in the reciprocal axes of the conventional cell. Near the valence band's top the fit misses one of HSE06's own levels by 63 meV. Valleys with a barrier of under 15 meV between them count as one.", "BoltzTraP2 interpolated the bands from 729 k-points that symmetry leaves distinct, and misses further points in and around the overlap by about 2 meV.", "If the real crystal has a gap, even HSE06 may leave it too narrow or closed, since the structure was relaxed without one, which can move the bonds that set it.", "The undoped crystal's own electrons and holes change the coefficient by 10 μV/K or more up to 10²¹ per cm³ at 300 K, up to 10²¹ at 600 K and up to 10²¹ at 900 K, and the second set's often at heavier doping and lower temperature too. Those values, of which some even have their sign reversed, hang on the overlap, and on giving electrons and holes the same relaxation time.", "The undoped values hang on the overlap, and the coefficient above all on the assumption that electrons and holes have the same relaxation time.", "The highest power factor is sought among the dopings of 10¹⁷ to 10²¹ per cm³ that give the coefficient the carriers' own sign, and leave the Fermi level within 0.5 eV of the overlap. At 600 and 900 K it is still rising at one of those limits. At 300, 600 and 900 K its coefficient is under 100 μV/K in size, so the carriers' own conduction of heat would leave a poor thermoelectric."]}, "run_times": {"this_property": ["r²SCAN+SOC single point with band energies, 15 runs (14 atoms, 288 k-points): from 35 s (bands at 71 k-points) to 1.8 min (bands at 86 k-points) on 16 vCPUs, summing to 19 min.", "Gaussian-process model of a hybrid's correction to the bands, 5 runs: 1 to 2 s each on 4 vCPUs (AMD EPYC), summing to 9 s.", "HSE06+SOC single point with band energies, 8 runs (14 atoms, 32 k-points, light settings): from 49 s (bands at 9 k-points) to 2.1 min (bands at 6 k-points) on 32 vCPUs, summing to 14 min.", "BoltzTraP2, band interpolation and Boltzmann transport (14 atoms, 13 bands, 729 irreducible k-points): 25 s on 4 vCPUs (AMD EPYC).", "BoltzTraP2, band interpolation and search for valleys (14 atoms, 13 bands, 729 irreducible k-points): 21 s on 4 vCPUs (AMD EPYC).", "Together these used 12 vCPU-hours."]}}